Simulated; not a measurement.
{"formula": "SrMn2(PO4)2", "space_group": "P-1", "property": "refractive index and optical absorption", "method": {"name": "r²SCAN+U by independent particles, moved to HSE06's gap, without excitons, local fields, phonons or spin–orbit coupling", "program": "dft", "known_error": "We have no test on magnets, and in our tests on 54 other crystals with direct gaps over 1.2 eV, it missed the refractive index measured below the gap by 3% on average."}, "notes": ["In a magnet one shift for all transitions is crude, and those within an ion's own shell, which colour many such crystals, are missing.", "The onsets share the error of HSE06's gap. We have no test on such salts of divalent manganese, and in our tests on ten ionic halides without moments, to which it gave 4 to 6 eV, HSE06 was 1.1 to 2.6 eV narrower than the measured band gap.", "The remaining notes are on the crystal's structure and ground state.", "In our tests on oxides of divalent Mn or Ni, the gap in r²SCAN with a U was mostly too narrow, by up to 1.8 eV.", "r²SCAN+U can choose the wrong magnetic order, or give one to a crystal that really has none."], "values": {"refractive_index_at_long_wavelengths": 1.66, "electronic_permittivity": 2.76, "refractive_index_at_589_nm": 1.68, "refractive_index_at_589_nm_by_polarisation": {"at 28° from a": 1.67, "at 54° from c": 1.68, "at 41° from b": 1.68}, "birefringence_at_long_wavelengths": 0.011, "birefringence_at_589_nm": 0.011, "abbe_number": 63, "onset_of_direct_absorption_at_1_per_μm_eV": 6.0, "onset_above_band_gap_eV": 1.01, "onset_of_direct_absorption_at_10_per_μm_eV": 7.18, "direct_absorption_at_589_nm_per_μm": 0, "efficiency_of_an_ideal_solar_cell_0.5_μm_thick_by_direct_absorption_percent": 0.0}, "structure": {"cell": {"a": 8.863, "b": 9.179, "c": 9.051, "alpha": 69.04, "beta": 89.92, "gamma": 89.34}, "sites": [["Sr", "2i", 0.2405, 0.198, 0.3172], ["Sr", "2i", 0.2637, 0.6141, 0.8951], ["Mn", "2i", 0.1042, 0.7423, 0.483], ["Mn", "2i", 0.216, 0.9006, 0.1138], ["Mn", "2i", 0.2635, 0.383, 0.6225], ["Mn", "2i", 0.424, 0.0083, 0.7459], ["P", "2i", 0.074, 0.5315, 0.2721], ["P", "2i", 0.0802, 0.9529, 0.7318], ["P", "2i", 0.4269, 0.2186, 0.9656], ["P", "2i", 0.4383, 0.7466, 0.5502], ["O", "2i", 0.0655, 0.8087, 0.6823], ["O", "2i", 0.0763, 0.9632, 0.2981], ["O", "2i", 0.0931, 0.3985, 0.4397], ["O", "2i", 0.0949, 0.4389, 0.7641], ["O", "2i", 0.1165, 0.8931, 0.9084], ["O", "2i", 0.1533, 0.4749, 0.1529], ["O", "2i", 0.1502, 0.6795, 0.2805], ["O", "2i", 0.2018, 0.0629, 0.6314], ["O", "2i", 0.3116, 0.6234, 0.5903], ["O", "2i", 0.3278, 0.1064, 0.0988], ["O", "2i", 0.3809, 0.2073, 0.8057], ["O", "2i", 0.3907, 0.8852, 0.402], ["O", "2i", 0.4151, 0.383, 0.9633], ["O", "2i", 0.4077, 0.8426, 0.9938], ["O", "2i", 0.4089, 0.3229, 0.469], ["O", "2i", 0.4532, 0.7999, 0.6936]], "relaxed_in": "r²SCAN+U (U = 1.7 eV on Mn)", "starting_structure": "a calculated one from the Materials Project"}, "ground_state": {"method": "r²SCAN+U", "program": "dft", "energy_above_hull_meV_per_atom": 0, "magnetic_order": "ferrimagnetic"}, "notes_on_the_results": {"notes": ["Every transition is moved up by 1.02 eV, which makes the least direct gap 5.03 eV, as in HSE06. The band gap in HSE06 is 5.00 eV, and without phonons nothing is absorbed between the two.", "The transition across r²SCAN+U's least direct gap, at Γ, is forbidden or nearly so: its Kane energy 2|p|²/m is under 0.01 eV. The first transition at that point whose mean Kane energy is 1 eV or more lies 2.06 eV higher.", "Direct absorption that is under 1 per μm, but can still matter in a thick piece, begins at the least direct gap of 5.03 eV.", "Some polarisation reaches 1 per μm at 5.94 eV, and at 6.12 eV all of them do, a spread of 0.18 eV. The first polarisation lies at 43° from a and the last at 44° from a, 73° apart.", "Up to 12 eV, the mean ε₂, smoothed, has a peak of 3.0 at 11.1 eV.", "The remaining notes are on the crystal's structure and ground state.", "Its opposed Mn moments are equal, as in an antiferromagnet, and it counts as ferrimagnetic only because no symmetry relates their sites."]}, "run_times": {"this_property": ["HSE06 single point with band energies (52 atoms, 8 k-points, bands at 4 k-points, spin-polarised): 98 s on 32 vCPUs (AMD EPYC).", "r²SCAN+U single point with independent-particle optics, 2 runs (52 atoms, 64 k-points, spin-polarised): 4.1 min (1 k-point for the optics, 147 empty bands) and 74 min (210 empty bands) on 16 vCPUs (AMD EPYC).", "Together these used 22 vCPU-hours."]}}